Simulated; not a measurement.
{"formula": "BiMnInO6", "space_group": "P-31c", "property": "magnetic ordering temperature, exchange couplings and magnons", "method": {"name": "r²SCAN+U (U = 1.7 eV on Mn) fit to collinear orders' energies, with a classical Monte Carlo", "program": "The DFT code and UppASD 6.0.2", "known_error": "On oxides and fluorides with a U it was mostly too low, and came within a quarter of the measured ordering temperature for 7 of 9 in our first test but only 1 of 11 in a second, where it gave 0.1 to 2 times the measured one, and it was far too high for a ferromagnetic iodide."}, "notes": ["These values belong to the calculated collinear order, which may well not be the real one, and another order would have others.", "The couplings are from the energies of collinear orders, with the relaxed crystal held. 11 runs were made, in cells of up to 36 atoms. The k-meshes have 24 to 48 points.", "The model leaves out anisotropy, which can hold a collinear order against a small gain.", "The Curie–Weiss temperature is much rougher than an ordering temperature, and can have the wrong sign where couplings compete.", "A coupling's neighbours are the number of such pairs that an atom of its first site has, on average.", "With the same couplings, quantum spins S would have mean-field and Curie–Weiss temperatures (S + 1)/S times as large as these classical ones.", "With a U the couplings and magnons may still be too strong. Classical spins order too low, which can hide that in the temperature.", "The values leave out spin–orbit coupling.", "The remaining notes are on the crystal's structure and ground state.", "In our tests on oxides, the gap in r²SCAN with a U missed measured ones by 0.5 eV on average, and was about as often too wide as too narrow.", "r²SCAN+U can choose the wrong magnetic order, or give one to a crystal that really has none."], "caution": "Some of these results are doubtful; see the notes after them.", "values": {"neel_temperature_K": null, "mean_field_temperature_K": null, "curie_weiss_temperature_K": -47, "model_keeps_the_order": false, "magnon_bandwidth_meV": null, "mean_spins_with_what_they_induce_μB": {"Mn": 3.0}, "chief_couplings": [{"pair": "Mn–Mn", "distance_Å": 5.2, "neighbours": 6, "spins": "67% opposed", "J_meV": -2.34}, {"pair": "Mn–Mn", "distance_Å": 5.46, "neighbours": 6, "spins": "33% opposed", "J_meV": 0.35}, {"pair": "Mn–Mn", "distance_Å": 7.54, "neighbours": 6, "spins": "opposed", "J_meV": -0.03}]}, "structure": {"cell": {"a": 5.2, "c": 9.119}, "sites": [["Bi", "2c", "1/3", "2/3", 0.25], ["Mn", "2d", "2/3", "1/3", 0.25], ["In", "2b", 0, 0, 0], ["O", "12i", 0.0286, 0.3667, 0.6323]], "relaxed_in": "r²SCAN+U (U = 1.7 eV on Mn)", "starting_structure": "a calculated one from the Alexandria database"}, "ground_state": {"method": "r²SCAN+U", "program": "dft", "energy_above_hull_meV_per_atom": 58, "magnetic_order": "antiferromagnetic"}, "notes_on_the_results": {"notes": ["They are fitted to E = −Σ J e·e over pairs of unit vectors, so a positive J favours parallel spins. There are 4 couplings, out to 9.1 Å, which take in those of longer bonds. Of the couplings, 1 is too small to tell from none, and taken as none. The fit has no separate term for one bond within that reach. The fit misses the energies by 0.01 meV per spin, where those energies span 11 meV per spin.", "All of one atom's couplings add up to: Mn +5.58 meV. In such a sum each counts as positive where it favours this order. In the model, parallel spins lie 8.9 meV per spin above this order, with the structure held.", "Cooled in UppASD, the model ends in a spiral or canted state, 0.76 meV per spin below this order. That gain is 21.4% of the cooled state's energy. In that state the Mn–Mn pairs at 5.20 Å that are parallel in this order have a mean cosine of −0.60, and the Mn–Mn pairs at 5.20 Å that are opposed in this order have a mean cosine of −0.44.", "In a classical Monte Carlo (UppASD) the cooled state orders at 8.8 K, against 27 K in mean field. Since that state isn't the collinear order that was calculated, neither of its temperatures is given as a value."]}, "run_times": {"this_property": ["r²SCAN+U single point, 9 runs (36 atoms, spin-polarised): from 10 s to 25 s (both of those: 24 k-points) on 16 vCPUs (AMD EPYC), summing to 2.1 min.", "r²SCAN+U single point, 2 runs (18 atoms, 48 k-points, spin-polarised): 12 to 24 s each on 4 vCPUs (AMD EPYC).", "UppASD, classical Heisenberg Monte Carlo temperature scan with the model's ground state (4 spins and 36 couplings per cell, supercells of some thousands of spins): 78 s on 16 vCPUs (AMD EPYC).", "Together these used 58 vCPU-minutes."]}}